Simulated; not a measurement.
{"formula": "Ga2Te3", "space_group": "I4_1md", "property": "Seebeck coefficient against doping and temperature", "of": {"carriers": "holes"}, "method": {"name": "Boltzmann equation at a constant relaxation time, on HSE06's bands with spin–orbit coupling, as our own script fitted them to its levels and r²SCAN's", "program": "The DFT code and BoltzTraP2 26.3.1", "known_error": "In our only tests with gaps over 1 eV in r²SCAN, on three oxides and TiCoSb, whose gaps reach 2.2 eV, it fell short of all 14 measured coefficients, typically by a third."}, "notes": ["BoltzTraP2 interpolated the bands from 149 k-points that symmetry leaves distinct, and misses further points near the edges by about 1 meV.", "Each mass is that of one parabolic band with as many holes and the same conductivity or Seebeck coefficient.", "The values without an axis are for grains of all orientations side by side.", "While one sign of carrier conducts, the coefficient depends on how the relaxation time changes with energy, and not on its length. The second set of values has scattering in proportion to the density of states, which in doped crystals missed measurements by more, nearly always falling short, and sometimes had the wrong sign.", "Doping only moves the Fermi level in the static crystal's bands, which is crude at 10²¹ per cm³. Phonon drag and polarons are left out, and whether the crystal can be so doped or so heated isn't calculated.", "The remaining notes are on the crystal's structure and ground state.", "The gap in r²SCAN+rVV10 is typically 20 to 30% too narrow, by our tests.", "With spin–orbit coupling a gap in r²SCAN+rVV10 is usually too narrow, so it needn't be nearer the real one than the gap without."], "caution": "Some of these results are doubtful; see the notes after them.", "values": {"net_doping_per_cm3": [1e+18, 1e+19, 1e+20, 1e+21], "seebeck_coefficient_microvolt_per_K": {"300 K": [372, 189, 78, 33], "600 K": [498, 306, 154, 63], "900 K": [583, 388, 215, 89]}, "seebeck_coefficient_with_scattering_by_density_of_states_microvolt_per_K": {"300 K": [301, 121, 18, 7], "600 K": [404, 212, 64, 15], "900 K": [476, 281, 111, 24]}, "seebeck_coefficient_by_axis_microvolt_per_K": {"a": {"300 K": [370, 186, 74, 35], "600 K": [493, 301, 151, 67], "900 K": [580, 385, 213, 93]}, "c": {"300 K": [392, 210, 96, 24], "600 K": [526, 334, 172, 46], "900 K": [600, 404, 222, 66]}}, "conductivity_over_relaxation_time_1e18_per_ohm_m_s": {"300 K": [0.07, 0.64, 4.4, 32], "600 K": [0.052, 0.5, 4.1, 31], "900 K": [0.043, 0.42, 3.8, 29]}, "conductivity_over_relaxation_time_by_axis_1e18_per_ohm_m_s": {"a": {"300 K": [0.092, 0.84, 5.5, 39], "600 K": [0.066, 0.64, 5.1, 38], "900 K": [0.053, 0.53, 4.7, 36]}, "c": {"300 K": [0.025, 0.24, 2.2, 18], "600 K": [0.023, 0.22, 2.1, 16], "900 K": [0.021, 0.21, 2.0, 15]}}, "undoped_seebeck_coefficient_microvolt_per_K": {"900 K": -83}, "undoped_seebeck_coefficient_with_scattering_by_density_of_states_microvolt_per_K": {"900 K": 391}, "undoped_seebeck_coefficient_by_axis_microvolt_per_K": {"a": {"900 K": 11}, "c": {"900 K": -379}}, "undoped_conductivity_over_relaxation_time_1e18_per_ohm_m_s": {"900 K": 0.0011}, "undoped_conductivity_over_relaxation_time_by_axis_1e18_per_ohm_m_s": {"a": {"900 K": 0.0013}, "c": {"900 K": 0.00079}}, "undoped_carriers_of_each_sign_per_cm3": {"900 K": 1.2e+16}, "fermi_level_below_the_valence_band_top_eV": {"300 K": [-0.05, 0.02, 0.14, 0.42], "600 K": [-0.16, -0.04, 0.12, 0.41], "900 K": [-0.31, -0.13, 0.07, 0.39]}, "conductivity_mass_in_electron_masses": {"300 K": [0.41, 0.44, 0.64, 0.88], "600 K": [0.55, 0.56, 0.68, 0.91], "900 K": [0.66, 0.67, 0.74, 0.97]}, "seebeck_mass_in_electron_masses": {"300 K": [0.39, 0.41, 0.58, 1.1], "600 K": [0.52, 0.53, 0.69, 1.1], "900 K": [0.67, 0.68, 0.78, 1.0]}, "highest_power_factor_over_relaxation_time_1e10_W_per_m_K2_s": {"300 K": 4.0, "600 K": 14, "900 K": 25}, "doping_at_that_power_factor_per_cm3": {"300 K": 4e+20, "600 K": 5e+20, "900 K": 6e+20}, "seebeck_coefficient_at_that_power_factor_microvolt_per_K": {"300 K": 51, "600 K": 88, "900 K": 118}, "with_a_coefficient_of_at_least_100_microvolt_per_K": {"highest_power_factor_over_relaxation_time_1e10_W_per_m_K2_s": {"300 K": 2.5, "600 K": 13}, "doping_at_that_power_factor_per_cm3": {"300 K": 3e+19, "600 K": 4e+20}, "seebeck_coefficient_at_that_power_factor_microvolt_per_K": {"300 K": 127, "600 K": 101}}, "gap_of_these_bands_eV": 1.41}, "structure": {"cell": {"a": 7.691, "c": 11.708}, "sites": [["Ga", "8b", 0, 0.2319, 0], ["Te", "4a", 0, 0, 0.6173], ["Te", "8b", 0, 0.2449, 0.2236]], "relaxed_in": "r²SCAN+rVV10", "starting_structure": "a calculated one from the Alexandria database"}, "ground_state": {"method": "r²SCAN+rVV10", "program": "dft", "energy_above_hull_meV_per_atom": 32, "magnetic_order": "none"}, "notes_on_the_results": {"notes": ["The bands are r²SCAN's, corrected by a fit to HSE06's own levels at 35 k-points. Near the edges the fit misses a point that is left out of it by about 2 meV, on average.", "The bands have a gap of 1.41 eV, against a gap of 1.04 eV in r²SCAN with spin–orbit coupling.", "Within 0.3 eV of their top, the valence bands have maxima at Γ (one valley) and at Γ (one valley, 0.20 eV lower).", "The undoped values hang on the gap, and the coefficient above all on the assumption that electrons and holes have the same relaxation time. At 900 K the two sets disagree even in its sign, so the bands alone don't settle it. At 900 K they hold only for a perfect crystal, since a real one's defects can outnumber so few carriers. At 300 and 600 K the gap is too wide for the sums to give them.", "The highest power factor is sought among the dopings of 10¹⁷ to 10²¹ per cm³ that give the coefficient the carriers' own sign, and leave the Fermi level within 0.5 eV of the gap. At 300 and 600 K its coefficient is under 100 μV/K in size, so the carriers' own conduction of heat would leave a poor thermoelectric.", "The remaining notes are on the crystal's structure and ground state.", "The crystal lies 32 meV per atom above another structure of this formula, one from the Materials Project in space group Cc."]}, "run_times": {"this_property": ["r²SCAN single point, 2 runs (10 atoms): 10 s (3×3×3 k-mesh) and 19 s (5×5×5 k-mesh) on 4 vCPUs (AMD EPYC).", "r²SCAN single point with band energies, 4 runs (10 atoms, 3×3×3 k-mesh): from 14 s (bands at 8 k-points) to 21 s (bands at 29 k-points) on 4 vCPUs (AMD EPYC), summing to 66 s.", "r²SCAN+SOC single point with band energies, 3 runs (10 atoms, 3×3×3 k-mesh): from 18 s (bands at 18 k-points) to 49 s (bands at 87 k-points) on 16 vCPUs (AMD EPYC), summing to 1.8 min.", "r²SCAN+SOC single point with band energies (10 atoms, 3×3×3 k-mesh, bands at 5 k-points): 70 s on 4 vCPUs (Intel Xeon).", "Gaussian-process model of a hybrid's correction to the bands, 3 runs: 1 to 2 s each on 4 vCPUs (AMD EPYC), summing to 4 s.", "HSE06+SOC single point with band energies, 3 runs (10 atoms, 16 k-points, light settings): from 90 s (bands at 9 k-points) to 2.1 min (bands at 12 k-points) on 32 vCPUs (AMD EPYC), summing to 5.1 min.", "BoltzTraP2, band interpolation and Boltzmann transport (10 atoms, 14 bands, 149 irreducible k-points): 6 s on 4 vCPUs (AMD EPYC).", "BoltzTraP2, band interpolation and search for valleys (10 atoms, 14 bands, 149 irreducible k-points): 3 s on 4 vCPUs (AMD EPYC).", "Together these used 3.4 vCPU-hours."]}}